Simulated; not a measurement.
{"formula": "PtAu2Bi6", "space_group": "P-31m", "property": "Mössbauer parameters", "of": {"nucleus": "197Au"}, "method": {"name": "r²SCAN+rVV10", "program": "dft", "known_error": "Those of linear gold(I) were 11 to 38% too small, and those of square-planar gold(III) up to 1.9 mm/s off, most of all where the measured one is near zero."}, "notes": ["Spin–orbit coupling is left out, which can move the gradients at and beside Pt, Au and Bi. In our tests it moved some heavy elements' by next to nothing, and Bi's in Bi₂Se₃ by over half.", "The line was fitted to shifts from −1.47 to +2.45 mm/s, so one outside that range may be further off."], "values": {"sites": {"Au": {"isomer_shift_mm_per_s": null, "quadrupole_splitting_mm_per_s": -0.27, "Vzz_1e21_V_per_m2": -2.58, "asymmetry": 0, "Vzz_axis": "along c"}}}, "structure": {"cell": {"a": 7.177, "c": 5.704}, "sites": [["Pt", "1a", 0, 0, 0], ["Au", "2d", "1/3", "2/3", 0.5], ["Bi", "6k", 0.3536, 0, 0.2109]], "relaxed_in": "r²SCAN+rVV10", "starting_structure": "a calculated one from the Alexandria database"}, "ground_state": {"method": "r²SCAN+rVV10", "program": "dft", "energy_above_hull_meV_per_atom": 65, "magnetic_order": "none"}, "notes_on_the_results": {"notes": ["The parameters are for atoms at rest. Velocities are for the γ ray of 77.3 keV. The splitting has the sign of eQVzz, for the ground level's tabulated quadrupole moment Q of +547 mb (Stone, IAEA, INDC(NDS)-0833, 2021).", "At Au the isomer shift comes out as +3.19 mm/s.", "At Au, a coarser mesh of k-points changes the quadrupole splitting by 0.02 mm/s.", "By Löwdin's projections in the DFT code, Au's d orbitals hold 9.60 electrons, and dxy + dx²−y² − (dxz + dyz)/2 − dz² is +0.01, with z along the axis of Vzz. These counts move charge from anions to cations, so they compare only between sites with like neighbours, and to about 0.03 electron. A positive imbalance makes Vzz more positive, but uneven p orbitals, which aren't counted, often outweigh it.", "The isomer shift is against a source in Pt, from the density at the nucleus by a straight line that is fitted to the measured shifts of 12 sites. It misses those by nearly a fifth of their range, so the shift isn't given as a value."]}, "run_times": {"this_property": ["r²SCAN+rVV10 single point with electric field gradients (9 atoms, 2,160 k-points): 2.4 min on 4 vCPUs (Intel Xeon).", "r²SCAN+rVV10 single point with electric field gradients on a coarser k-mesh as a check (9 atoms, 891 k-points): 52 s on 4 vCPUs (Intel Xeon).", "r²SCAN+rVV10 single point (9 atoms, 441 k-points): 25 s on 16 vCPUs (AMD EPYC).", "Together these used 20 vCPU-minutes."]}}